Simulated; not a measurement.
{"formula": "ZnTi2Se4", "space_group": "Fd-3m", "property": "magnetic ground state among collinear orders", "method": {"name": "r²SCAN", "program": "dft", "known_error": "On metals with no moment on V to Ni or in an f shell in our tests, it told rightly whether a magnet has a net moment or is an antiferromagnet in 4 of 7, gave moments to 7 of 18 that have no magnetic order, and made weak magnets' moments several times too large. Its competing phases and elements may have used any of our builds. Put on one zero, their energies agreed within 0.13 meV per atom in nine of ten, but about one magnetic run in fifty ended in another state."}, "notes": ["The moments are spins alone, and a site's is that within a sphere whose radius is about 0.4 of its atom's shortest bond.", "The polarisation is averaged over about 0.1 eV.", "Without a U, r²SCAN can turn an insulating sulfide or selenide with moments into a metal, as r²SCAN did GaV₄S₈ in our tests, though most such metals had no gap in HSE06 either.", "r²SCAN can give a metal moments that are too large, or that the real one lacks, and can choose the wrong order."], "caution": "Some of these results are doubtful; see the notes after them.", "structure": {"origin_choice": 2, "cell": {"a": 10.707}, "sites": [["Zn", "8a", 0.125, 0.125, 0.125], ["Ti", "16d", 0.5, 0.5, 0.5], ["Se", "32e", 0.256, 0.256, 0.256]], "relaxed_in": "r²SCAN", "starting_structure": "a calculated one from the Alexandria database"}, "values": {"magnetic_order": "ferromagnetic", "kind_of_order_is_decided_in_this_method": true, "net_moment_μB_per_formula_unit": 2.0, "magnetisation_T": 0.15, "site_moments_μB": {"Ti": 0.85, "Se": -0.04}, "spin_polarisation_at_fermi_level_percent": 98, "list_of_orders": [{"order": "parallel spins", "energy_meV_per_magnetic_atom": 0}, {"order": "spins opposed in 1/4 of the Ti–Ti pairs at 3.79 Å and half at 6.56 Å", "energy_meV_per_magnetic_atom": 11.8}, {"order": "spins opposed in 1/3 of the Ti–Ti pairs at 3.79 Å and 2/3 at 6.56 Å", "energy_meV_per_magnetic_atom": 15.7}, {"order": "spins opposed in 2/3 of the Ti–Ti pairs at 3.79 Å and 2/3 at 6.56 Å", "energy_meV_per_magnetic_atom": 17.6}]}, "ground_state": {"method": "r²SCAN", "program": "dft", "energy_above_hull_meV_per_atom": 31}, "notes_on_the_results": {"notes": ["By their coarse meshes of k-points, the list's energies can be several meV off.", "This is the lowest state found from six collinear starts. The list's distances and energies, per Ti, are from rougher runs with fewer k-points, on the structure relaxed from parallel spins. With the full k-points, and relaxed only where that promised a gain, the best other state lies 11.7 meV per Ti higher. The list leaves out further states, from +23 up.", "The Ti ions lie on a symmetry axis and, by a rough count from the net moment, may have their d level partly filled, and no run started from a Jahn–Teller distortion that alternates from ion to ion. So r²SCAN could have missed a gap that needs such a distortion, or an order of the orbitals or charges.", "It isn't a half-metal: the minority spin has a gap of 0.77 eV, but the Fermi level lies 0.10 eV above it."]}}